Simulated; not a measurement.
{"material": "Pt₂Si on 3C-SiC(001)", "family": "contacts to silicon carbide", "design": {"semiconductor": "3C-SiC", "face": "(001)", "contact": "Pt2Si"}, "name": "Pt₂Si on 3C-SiC(001)", "semiconductor": "3C-SiC", "semiconductor_face": "(001)", "contact": "Pt2Si", "contact_structure": "ThH₂ type", "contact_space_group": "I4/mmm", "spin": "none, so any magnetic order is left out", "terminating_element": null, "segregated_element": null, "method": "Periodic cells of alternating semiconductor and contact, each with two interfaces and its own orientation of the contact, which takes the strain. The learned potential PET-MAD chose each cell's endings and arrangement. Our DFT code then relaxed all but the semiconductor's middle in r²SCAN (PAW, 480 eV). A barrier joins r²SCAN's Fermi level to the bulk's HSE06 band edges through the electrostatic potential in that middle, with spin–orbit coupling in the valence edge. It and the interface energy are means of the cell's two interfaces. The interface energy is against the bulk semiconductor and the strained contact, whose strain energy is the learned potential's, at the chemical potentials given, which are in the middle of any range that is left free, and against the pure element for any added atoms. That with no reservoir has each cell at the potentials that favour it least, of those that the two crystals allow. A relaxation has settled once its forces are under 0.12 eV/Å and the next step promises under 0.03 eV, or once they are under 0.35 eV/Å and two steps have gained under 0.03 eV.", "check_against_measurements": {"summary": "This method failed its comparison with measurements on such contacts. Against 8 published barriers of cleanly laid or reacted contacts on bare 6H-SiC, it was 0.39 eV off (root mean square), and 0.18 eV too high on average. Seven more, on oxygen-covered 3C-SiC, were 0.71 eV too low. Over all 15, the difference between two contacts was 0.51 eV off, which is worse than the 0.41 eV of predicting none, and had the right sign in only 12 of 23 pairs that differ by 0.2 eV or more. Most compounds, and interface energies, are unchecked. The calculated gaps are 0.11 to 0.14 eV under the measured ones in Hara's thesis (Kyoto University). So these values are this method's, and aren't known to be a real contact's.", "properties": {}}, "notes": ["every interface is clean and at 0 K; the search lets the outer 3 to 4 Å of each crystal mix, which for a reactive metal can take up most or all of the contact, as that may be only 11 Å thick", "the search is short and can miss the lowest arrangement, and the barriers have no image lowering or band bending", "the k-mesh is shifted to leave out the zone's centre, so states at a band's very edge aren't sampled; a negative barrier means that the Fermi level lies in the band, and its size is rough", "VASP supplied the band edges' small steps from the k-mesh to the true extrema, and the spin–orbit shift"], "caution": "Some of these results are doubtful; see the notes after them.", "electron_barrier_eV": 0.45, "hole_barrier_eV": 1.77, "hse06_band_gap_eV": 2.22, "interface_energy_J_per_m2": 1.26, "interface_energy_with_no_reservoir_J_per_m2": 1.49, "values_are": "means over the cells", "cells_without_a_result": 0, "barrier_standard_error_eV": 0.19, "barrier_standard_error_is": "from the 0.27 eV by which such a contact's cells usually scatter", "chemical_potentials_against_the_elements_eV": {"Si": -0.36, "C": -0.36, "Pt": -0.98}, "cells": [{"contact_face": "(001)", "contact_strains_percent": [-1.2, -1.2], "area_angstrom2": 75.8, "formula": "C72Pt46Si100", "electron_barrier_eV": 0.36, "hole_barrier_eV": 1.86, "interface_energy_J_per_m2": 1.21, "k_mesh": [4, 4, 1], "largest_force_eV_per_angstrom": 0.045, "relaxation_settled": true, "thickest_mixed_layer_angstrom": 0.0, "contact_atoms": 66, "contact_atoms_over_3.6_angstrom_from_the_semiconductors": 40, "structure_from_the_learned_potential": {"lattice_angstrom": [[6.157, 6.157, 0.0], [-6.157, 6.157, 0.0], [-2.469, -1.314, 34.901]], "species": ["Pt", "Pt", "Pt", "Pt", "Pt", "Pt", "Pt", "Pt", "Pt", "Pt", "Si", "Si", "Si", "Si", "Si", "Pt", "Pt", "Pt", "Pt", "Pt", "Pt", "Pt", "Pt", "Si", "Si", "Si", "Si", "Si", "Si", "Si", "Si", "C", "C", "C", "C", "C", "C", "C", "C", "Si", "Si", "Si", "Si", "Si", "Si", "Si", "Si", "C", "C", "C", "C", "C", "C", "C", "C", "Si", "Si", "Si", "Si", "Si", "Si", "Si", "Si", "C", "C", "C", "C", "C", "C", "C", "C", "Si", "Si", "Si", "Si", "Si", "Si", "Si", "Si", "C", "C", "C", "C", "C", "C", "C", "C", "Si", "Si", "Si", "Si", "Si", "Si", "Si", "Si", "C", "C", "C", "C", "C", "C", "C", "C", "Si", "Si", "Si", "Si", "Si", "Si", "Si", "Si", "C", "C", "C", "C", "C", "C", "C", "C", "Si", "Si", "Si", "Si", "Si", "Si", "Si", "Si", "C", "C", "C", "C", "C", "C", "C", "C", "Si", "Si", "Si", "Si", "Si", "Si", "Si", "Si", "C", "C", "C", "C", "C", "C", "C", "C", "Si", "Si", "Si", "Si", "Si", "Si", "Si", "Si", "C", "C", "C", "C", "C", "C", "C", "C", "Si", "Si", "Si", "Si", "Si", "Si", "Si", "Si", "Pt", "Pt", "Pt", "Pt", "Pt", "Pt", "Pt", "Pt", "Si", "Si", "Si", "Si", "Si", "Pt", "Pt", "Pt", "Pt", "Pt", "Pt", "Pt", "Pt", "Pt", "Pt", "Si", "Si", "Si", "Si", "Si", "Pt", "Pt", "Pt", "Pt", "Pt", "Pt", "Pt", "Pt", "Pt", "Pt", "Si", "Si", "Si", "Si", "Si"], "cartesian_positions_angstrom": [[-3.356, 3.69, -15.081], [0.303, 2.474, -15.107], [2.803, 3.778, -15.033], [-0.915, 4.929, -15.058], [0.298, 8.561, -15.025], [4.024, 7.397, -15.012], [1.55, 6.165, -14.986], [-0.903, 11.091, -14.83], [-2.152, 7.398, -14.85], [-4.605, 6.16, -14.684], [-4.128, 8.305, -13.569], [1.076, 10.182, -13.544], [-1.521, 3.09, -13.537], [-0.278, 6.54, -13.414], [3.371, 5.79, -13.39], [3.069, 7.847, -12.195], [0.013, 4.486, -12.202], [-3.044, 4.569, -12.143], [-0.016, 1.602, -12.151], [3.108, 3.941, -12.102], [-0.034, 8.383, -12.107], [-0.168, 11.239, -11.944], [-2.924, 7.246, -11.943], [1.528, 7.75, -10.419], [4.583, 7.69, -10.397], [-4.634, 4.667, -10.374], [1.547, 4.578, -10.417], [-1.498, 4.635, -10.389], [-1.425, 7.753, -10.283], [1.553, 1.505, -10.368], [4.499, 4.57, -10.278], [1.538, 6.164, -9.339], [-1.539, 3.083, -9.296], [1.54, 9.271, -9.278], [-1.495, 6.156, -9.263], [4.574, 6.17, -9.265], [1.536, 3.057, -9.276], [-4.619, 6.163, -9.234], [-1.541, 9.24, -9.172], [-3.076, 3.094, -8.187], [0.03, 6.15, -8.179], [3.048, 6.175, -8.181], [-3.064, 6.162, -8.169], [-0.003, 3.071, -8.185], [6.141, 6.162, -8.168], [0.022, 9.248, -8.143], [3.055, 3.074, -8.141], [3.069, 7.71, -7.095], [-3.07, 4.623, -7.09], [0.008, 4.612, -7.096], [0.016, 7.692, -7.087], [3.062, 4.632, -7.088], [-0.01, 1.542, -7.088], [-0.001, 10.786, -7.075], [-3.079, 7.692, -7.074], [-1.533, 4.619, -5.994], [-4.613, 4.625, -5.988], [4.611, 7.7, -5.993], [-1.533, 7.694, -5.99], [4.61, 4.624, -5.99], [1.533, 1.537, -5.987], [1.535, 4.62, -5.985], [1.543, 7.699, -5.984], [-1.54, 3.081, -4.905], [-1.537, 6.156, -4.904], [-4.618, 6.158, -4.9], [1.538, 3.079, -4.903], [1.539, 6.158, -4.9], [1.54, 9.24, -4.903], [-1.54, 9.238, -4.907], [4.614, 6.161, -4.904], [0.0, 0.0, -3.81], [0.0, 3.079, -3.81], [-3.079, 3.079, -3.81], [-3.079, 6.157, -3.81], [3.079, 3.079, -3.81], [3.079, 6.157, -3.81], [0.0, 6.157, -3.81], [0.0, 9.236, -3.81], [0.0, 1.539, -2.721], [0.0, 4.618, -2.721], [-3.079, 4.618, -2.721], [-3.079, 7.696, -2.721], [3.079, 4.618, -2.721], [3.079, 7.696, -2.721], [0.0, 7.696, -2.721], [0.0, 10.775, -2.721], [1.539, 10.775, -1.633], [1.539, 1.539, -1.633], [4.618, 7.696, -1.633], [-1.539, 4.618, -1.633], [-1.539, 7.696, -1.633], [4.618, 4.618, -1.633], [1.539, 4.618, -1.633], [1.539, 7.696, -1.633], [-4.618, 6.157, -0.544], [1.539, 3.079, -0.544], [-1.539, 3.079, -0.544], [-1.539, 6.157, -0.544], [-1.539, 9.236, -0.544], [4.618, 6.157, -0.544], [1.539, 6.157, -0.544], [1.539, 9.236, -0.544], [-3.079, 3.079, 0.544], [-3.079, 6.157, 0.544], [0.0, 0.0, 0.544], [0.0, 3.079, 0.544], [0.0, 6.157, 0.544], [0.0, 9.236, 0.544], [3.079, 3.079, 0.544], [3.079, 6.157, 0.544], [-3.079, 4.618, 1.633], [-3.079, 7.696, 1.633], [0.0, 1.539, 1.633], [0.0, 4.618, 1.633], [0.0, 7.696, 1.633], [0.0, 10.775, 1.633], [3.079, 4.618, 1.633], [3.079, 7.696, 1.633], [4.618, 7.696, 2.721], [-1.539, 4.618, 2.721], [-4.618, 4.618, 2.721], [1.539, 1.539, 2.721], [1.539, 4.618, 2.721], [1.539, 7.696, 2.721], [-1.539, 7.696, 2.721], [4.618, 4.618, 2.721], [-1.539, 3.079, 3.81], [-1.539, 6.157, 3.81], [-4.618, 6.157, 3.81], [1.539, 3.079, 3.81], [1.539, 6.157, 3.81], [1.539, 9.236, 3.81], [-1.539, 9.236, 3.81], [4.618, 6.157, 3.81], [0.0, 0.002, 4.893], [0.0, 3.072, 4.9], [-3.077, 3.083, 4.9], [-3.077, 6.151, 4.893], [3.076, 3.07, 4.897], [3.074, 6.161, 4.894], [0.003, 6.149, 4.897], [0.003, 9.239, 4.897], [3.068, 4.616, 5.982], [0.005, 7.694, 5.982], [3.076, 7.704, 5.994], [-3.086, 7.677, 5.993], [0.01, 10.788, 5.994], [-0.007, 1.53, 6.002], [0.001, 4.606, 6.0], [-3.066, 4.624, 6.003], [4.608, 4.636, 7.047], [-1.531, 7.666, 7.056], [1.537, 7.709, 7.075], [-1.551, 1.54, 7.087], [1.538, 4.601, 7.083], [-4.602, 4.643, 7.087], [-4.624, 7.662, 7.087], [-1.526, 4.613, 7.101], [-1.544, 9.231, 8.081], [1.532, 6.16, 8.147], [4.593, 6.158, 8.172], [1.546, 9.274, 8.17], [1.537, 3.028, 8.174], [-1.542, 3.07, 8.203], [-1.506, 6.15, 8.2], [-4.61, 6.152, 8.246], [-0.052, 9.354, 9.176], [3.044, 6.151, 9.262], [-3.025, 9.114, 9.202], [0.012, 3.024, 9.292], [6.117, 6.14, 9.308], [-3.091, 3.099, 9.304], [0.048, 6.185, 9.316], [-3.029, 6.15, 9.338], [2.598, 4.486, 10.824], [0.431, 7.916, 10.896], [-0.68, 10.759, 10.995], [-2.402, 7.716, 11.014], [3.119, 7.696, 11.057], [-0.071, 4.55, 11.058], [-0.158, 1.504, 11.101], [-2.948, 4.597, 11.119], [1.148, 10.352, 12.301], [-4.261, 7.932, 12.294], [-1.545, 3.023, 12.466], [-0.574, 6.574, 12.46], [3.678, 5.628, 12.471], [1.555, 6.084, 13.621], [2.784, 3.626, 13.725], [0.316, 8.525, 13.796], [-4.612, 6.081, 13.836], [-3.386, 3.617, 13.968], [-2.22, 7.331, 13.927], [0.32, 2.398, 13.969], [-0.84, 10.982, 13.9], [4.02, 7.339, 14.016], [-0.918, 4.837, 13.987], [-0.244, 0.53, 15.445], [-1.54, 9.161, 15.357], [-2.82, 5.486, 15.447], [2.075, 7.842, 15.386], [1.064, 4.327, 15.348], [-0.903, 10.994, 16.851], [-2.168, 7.321, 16.901], [-3.408, 3.616, 16.905], [1.576, 6.066, 16.964], [0.349, 2.418, 16.901], [-4.62, 6.094, 16.993], [0.305, 8.537, 16.887], [-0.901, 4.858, 16.851], [4.013, 7.301, 16.905], [2.808, 3.628, 16.904], [-1.518, 3.036, 18.336], [3.493, 5.353, 18.463], [-3.984, 7.968, 18.448], [0.839, 10.475, 18.464], [-0.314, 6.671, 18.36]]}, "structure_relaxed_in_r2scan": {"lattice_angstrom": [[6.157, 6.157, 0.0], [-6.157, 6.157, 0.0], [-2.48, -1.3, 34.859]], "species": ["Pt", "Pt", "Pt", "Pt", "Pt", "Pt", "Pt", "Pt", "Pt", "Pt", "Si", "Si", "Si", "Si", "Si", "Pt", "Pt", "Pt", "Pt", "Pt", "Pt", "Pt", "Pt", "Si", "Si", "Si", "Si", "Si", "Si", "Si", "Si", "C", "C", "C", "C", "C", "C", "C", "C", "Si", "Si", "Si", "Si", "Si", "Si", "Si", "Si", "C", "C", "C", "C", "C", "C", "C", "C", "Si", "Si", "Si", "Si", "Si", "Si", "Si", "Si", "C", "C", "C", "C", "C", "C", "C", "C", "Si", "Si", "Si", "Si", "Si", "Si", "Si", "Si", "C", "C", "C", "C", "C", "C", "C", "C", "Si", "Si", "Si", "Si", "Si", "Si", "Si", "Si", "C", "C", "C", "C", "C", "C", "C", "C", "Si", "Si", "Si", "Si", "Si", "Si", "Si", "Si", "C", "C", "C", "C", "C", "C", "C", "C", "Si", "Si", "Si", "Si", "Si", "Si", "Si", "Si", "C", "C", "C", "C", "C", "C", "C", "C", "Si", "Si", "Si", "Si", "Si", "Si", "Si", "Si", "C", "C", "C", "C", "C", "C", "C", "C", "Si", "Si", "Si", "Si", "Si", "Si", "Si", "Si", "C", "C", "C", "C", "C", "C", "C", "C", "Si", "Si", "Si", "Si", "Si", "Si", "Si", "Si", "Pt", "Pt", "Pt", "Pt", "Pt", "Pt", "Pt", "Pt", "Si", "Si", "Si", "Si", "Si", "Pt", "Pt", "Pt", "Pt", "Pt", "Pt", "Pt", "Pt", "Pt", "Pt", "Si", "Si", "Si", "Si", "Si", "Pt", "Pt", "Pt", "Pt", "Pt", "Pt", "Pt", "Pt", "Pt", "Pt", "Si", "Si", "Si", "Si", "Si"], "cartesian_positions_angstrom": [[-3.347, 3.704, -15.022], [0.305, 2.447, -15.077], [2.818, 3.776, -15.003], [-0.89, 4.912, -15.071], [0.298, 8.563, -14.973], [4.013, 7.396, -15.007], [1.555, 6.159, -14.966], [-0.879, 11.087, -14.81], [-2.158, 7.383, -14.853], [-4.596, 6.147, -14.638], [-4.114, 8.319, -13.528], [1.092, 10.146, -13.445], [-1.514, 3.079, -13.513], [-0.319, 6.547, -13.421], [3.425, 5.777, -13.382], [3.146, 7.81, -12.17], [-0.043, 4.516, -12.193], [-3.032, 4.528, -12.172], [0.014, 1.626, -12.197], [3.023, 3.977, -12.083], [0.009, 8.341, -12.082], [-0.26, 11.243, -11.988], [-2.891, 7.23, -11.966], [1.548, 7.74, -10.4], [4.63, 7.683, -10.374], [-4.659, 4.667, -10.406], [1.526, 4.588, -10.382], [-1.525, 4.634, -10.363], [-1.43, 7.75, -10.275], [1.566, 1.504, -10.378], [4.492, 4.558, -10.267], [1.537, 6.165, -9.318], [-1.534, 3.078, -9.28], [1.538, 9.27, -9.278], [-1.503, 6.159, -9.251], [4.584, 6.157, -9.255], [1.534, 3.055, -9.265], [-4.623, 6.158, -9.245], [-1.543, 9.233, -9.165], [-3.081, 3.095, -8.188], [0.024, 6.15, -8.171], [3.054, 6.172, -8.175], [-3.074, 6.163, -8.174], [-0.001, 3.067, -8.176], [6.148, 6.151, -8.171], [0.024, 9.245, -8.146], [3.053, 3.071, -8.14], [3.068, 7.71, -7.089], [-3.072, 4.624, -7.085], [0.009, 4.611, -7.084], [0.015, 7.692, -7.078], [3.064, 4.628, -7.078], [-0.009, 1.534, -7.082], [0.002, 10.781, -7.068], [-3.083, 7.69, -7.068], [-1.535, 4.618, -5.994], [-4.613, 4.623, -5.987], [4.611, 7.698, -5.994], [-1.535, 7.694, -5.989], [4.613, 4.622, -5.989], [1.533, 1.534, -5.986], [1.536, 4.618, -5.982], [1.542, 7.699, -5.984], [-1.54, 3.079, -4.902], [-1.537, 6.156, -4.901], [-4.618, 6.157, -4.896], [1.538, 3.077, -4.899], [1.539, 6.158, -4.896], [1.54, 9.239, -4.899], [-1.54, 9.236, -4.903], [4.615, 6.16, -4.901], [0.0, 0.0, -3.81], [0.0, 3.079, -3.81], [-3.079, 3.079, -3.81], [-3.079, 6.157, -3.81], [3.079, 3.079, -3.81], [3.079, 6.157, -3.81], [0.0, 6.157, -3.81], [0.0, 9.236, -3.81], [0.0, 1.539, -2.721], [0.0, 4.618, -2.721], [-3.079, 4.618, -2.721], [-3.079, 7.696, -2.721], [3.079, 4.618, -2.721], [3.079, 7.696, -2.721], [0.0, 7.696, -2.721], [0.0, 10.775, -2.721], [1.539, 10.775, -1.633], [1.539, 1.539, -1.633], [4.618, 7.696, -1.633], [-1.539, 4.618, -1.633], [-1.539, 7.696, -1.633], [4.618, 4.618, -1.633], [1.539, 4.618, -1.633], [1.539, 7.696, -1.633], [-4.618, 6.157, -0.544], [1.539, 3.079, -0.544], [-1.539, 3.079, -0.544], [-1.539, 6.157, -0.544], [-1.539, 9.236, -0.544], [4.618, 6.157, -0.544], [1.539, 6.157, -0.544], [1.539, 9.236, -0.544], [-3.079, 3.079, 0.544], [-3.079, 6.157, 0.544], [0.0, 0.0, 0.544], [0.0, 3.079, 0.544], [0.0, 6.157, 0.544], [0.0, 9.236, 0.544], [3.079, 3.079, 0.544], [3.079, 6.157, 0.544], [-3.079, 4.618, 1.633], [-3.079, 7.696, 1.633], [0.0, 1.539, 1.633], [0.0, 4.618, 1.633], [0.0, 7.696, 1.633], [0.0, 10.775, 1.633], [3.079, 4.618, 1.633], [3.079, 7.696, 1.633], [4.618, 7.696, 2.721], [-1.539, 4.618, 2.721], [-4.618, 4.618, 2.721], [1.539, 1.539, 2.721], [1.539, 4.618, 2.721], [1.539, 7.696, 2.721], [-1.539, 7.696, 2.721], [4.618, 4.618, 2.721], [-1.539, 3.079, 3.81], [-1.539, 6.157, 3.81], [-4.618, 6.157, 3.81], [1.539, 3.079, 3.81], [1.539, 6.157, 3.81], [1.539, 9.236, 3.81], [-1.539, 9.236, 3.81], [4.618, 6.157, 3.81], [-0.0, 0.001, 4.894], [0.001, 3.074, 4.904], [-3.078, 3.084, 4.903], [-3.076, 6.153, 4.895], [3.076, 3.074, 4.901], [3.073, 6.162, 4.897], [0.004, 6.15, 4.9], [0.002, 9.238, 4.899], [3.066, 4.622, 5.982], [0.005, 7.691, 5.98], [3.069, 7.703, 5.991], [-3.081, 7.681, 5.988], [0.008, 10.787, 5.988], [-0.008, 1.529, 5.994], [0.005, 4.609, 5.999], [-3.062, 4.627, 5.998], [4.605, 4.64, 7.049], [-1.529, 7.666, 7.06], [1.531, 7.699, 7.085], [-1.556, 1.536, 7.082], [1.539, 4.616, 7.097], [-4.602, 4.638, 7.078], [-4.623, 7.672, 7.077], [-1.521, 4.619, 7.104], [-1.543, 9.235, 8.075], [1.529, 6.167, 8.179], [4.587, 6.16, 8.17], [1.542, 9.265, 8.157], [1.543, 3.038, 8.164], [-1.543, 3.067, 8.189], [-1.502, 6.154, 8.204], [-4.609, 6.154, 8.216], [-0.052, 9.367, 9.158], [3.04, 6.126, 9.302], [-3.02, 9.112, 9.191], [0.012, 3.043, 9.264], [6.128, 6.172, 9.266], [-3.095, 3.06, 9.284], [0.044, 6.217, 9.364], [-3.042, 6.128, 9.309], [2.602, 4.407, 10.876], [0.416, 8.066, 10.979], [-0.606, 10.847, 10.977], [-2.445, 7.648, 10.99], [3.131, 7.691, 11.124], [-0.104, 4.517, 11.095], [-0.13, 1.556, 11.09], [-2.987, 4.528, 11.104], [1.145, 10.322, 12.323], [-4.249, 7.979, 12.298], [-1.549, 3.026, 12.446], [-0.6, 6.545, 12.333], [3.739, 5.649, 12.382], [1.553, 6.084, 13.536], [2.78, 3.643, 13.715], [0.325, 8.509, 13.803], [-4.607, 6.097, 13.832], [-3.371, 3.643, 13.978], [-2.205, 7.342, 13.86], [0.306, 2.39, 13.966], [-0.836, 10.979, 13.857], [3.988, 7.347, 13.989], [-0.893, 4.847, 13.951], [-0.27, 0.518, 15.4], [-1.544, 9.163, 15.318], [-2.799, 5.513, 15.407], [2.056, 7.827, 15.354], [1.072, 4.36, 15.307], [-0.913, 10.999, 16.84], [-2.167, 7.331, 16.884], [-3.406, 3.617, 16.881], [1.572, 6.078, 16.951], [0.34, 2.424, 16.866], [-4.62, 6.099, 16.945], [0.299, 8.547, 16.877], [-0.903, 4.869, 16.836], [4.009, 7.301, 16.882], [2.798, 3.628, 16.874], [-1.508, 3.026, 18.326], [3.491, 5.343, 18.458], [-3.988, 7.971, 18.434], [0.817, 10.479, 18.449], [-0.329, 6.697, 18.37]]}}, {"contact_face": "(100)", "contact_strains_percent": [4.1, 3.3], "area_angstrom2": 75.8, "formula": "C80Pt44Si109", "electron_barrier_eV": 0.55, "hole_barrier_eV": 1.67, "interface_energy_J_per_m2": 1.32, "k_mesh": [4, 2, 1], "largest_force_eV_per_angstrom": 0.09, "relaxation_settled": true, "thickest_mixed_layer_angstrom": 0.0, "contact_atoms": 65, "contact_atoms_over_3.6_angstrom_from_the_semiconductors": 45, "structure_from_the_learned_potential": {"lattice_angstrom": [[6.157, 0.0, 0.0], [0.0, 12.314, 0.0], [1.042, -5.271, 37.518]], "species": ["Pt", "Pt", "Pt", "Pt", "Pt", "Si", "Si", "Si", "Pt", "Si", "Si", "Pt", "Pt", "Pt", "Pt", "Pt", "Pt", "Si", "Pt", "Si", "Si", "Si", "Si", "Si", "Si", "Si", "Si", "C", "C", "C", "C", "C", "C", "C", "C", "Si", "Si", "Si", "Si", "Si", "Si", "Si", "Si", "C", "C", "C", "C", "C", "C", "C", "C", "Si", "Si", "Si", "Si", "Si", "Si", "Si", "Si", "C", "C", "C", "C", "C", "C", "C", "C", "Si", "Si", "Si", "Si", "Si", "Si", "Si", "Si", "C", "C", "C", "C", "C", "C", "C", "C", "Si", "Si", "Si", "Si", "Si", "Si", "Si", "Si", "C", "C", "C", "C", "C", "C", "C", "C", "Si", "Si", "Si", "Si", "Si", "Si", "Si", "Si", "C", "C", "C", "C", "C", "C", "C", "C", "Si", "Si", "Si", "Si", "Si", "Si", "Si", "Si", "C", "C", "C", "C", "C", "C", "C", "C", "Si", "Si", "Si", "Si", "Si", "Si", "Si", "Si", "C", "C", "C", "C", "C", "C", "C", "C", "Si", "Si", "Si", "Si", "Si", "Si", "Si", "Si", "C", "C", "C", "C", "C", "C", "C", "C", "Si", "Si", "Si", "Si", "Si", "Si", "Si", "Si", "C", "C", "C", "C", "C", "C", "C", "C", "Si", "Si", "Si", "Si", "Si", "Si", "Si", "Si", "Pt", "Pt", "Pt", "Pt", "Pt", "Pt", "Si", "Pt", "Si", "Si", "Pt", "Si", "Si", "Si", "Pt", "Pt", "Pt", "Pt", "Pt", "Si", "Si", "Si", "Pt", "Pt", "Pt", "Pt", "Pt", "Pt", "Si", "Si", "Si", "Pt", "Pt", "Pt", "Pt", "Pt", "Pt", "Si", "Si", "Si", "Pt", "Pt", "Pt", "Pt", "Pt", "Pt"], "cartesian_positions_angstrom": [[2.983, 7.718, -14.557], [3.089, 11.871, -14.551], [3.041, 3.53, -14.552], [0.2, 11.847, -14.524], [0.16, 3.542, -14.5], [1.616, 1.541, -14.514], [1.654, 5.663, -14.309], [1.668, 9.781, -14.327], [0.147, 7.753, -14.27], [4.743, 12.041, -12.836], [4.633, 3.334, -12.827], [0.072, 1.583, -12.316], [3.075, 1.453, -12.304], [0.081, 5.114, -12.175], [0.096, 10.239, -12.191], [3.019, 4.977, -12.153], [3.01, 10.532, -12.124], [6.095, 7.66, -11.948], [3.058, 7.751, -11.902], [4.639, 1.541, -10.464], [1.56, 1.54, -10.454], [4.624, 4.747, -10.41], [4.636, 10.657, -10.406], [1.54, 4.717, -10.371], [1.518, 10.688, -10.356], [1.541, 7.705, -10.213], [4.547, 7.704, -10.201], [4.631, 3.112, -9.373], [4.639, 12.29, -9.367], [1.544, 3.104, -9.348], [1.536, 12.301, -9.337], [4.609, 6.158, -9.177], [1.531, 6.16, -9.168], [4.612, 9.246, -9.175], [1.526, 9.242, -9.161], [3.091, 3.091, -8.24], [0.002, 3.089, -8.235], [3.091, 12.309, -8.239], [0.001, 12.314, -8.224], [3.072, 6.152, -8.108], [6.15, 6.156, -8.111], [3.072, 9.25, -8.106], [6.148, 9.245, -8.104], [3.086, 1.543, -7.147], [0.0, 1.545, -7.137], [6.155, 4.593, -7.083], [3.08, 4.59, -7.08], [3.08, 10.81, -7.079], [6.154, 10.807, -7.076], [3.076, 7.7, -7.039], [6.15, 7.699, -7.039], [1.544, 1.542, -6.025], [4.62, 1.542, -6.02], [1.538, 4.598, -5.988], [4.618, 4.599, -5.986], [1.538, 10.798, -5.986], [4.618, 10.797, -5.984], [1.536, 7.698, -5.962], [4.614, 7.698, -5.96], [1.54, 0.017, -4.908], [1.54, 3.066, -4.908], [1.539, 6.146, -4.899], [1.539, 9.248, -4.898], [4.618, 0.015, -4.905], [4.618, 3.068, -4.906], [4.617, 6.147, -4.897], [4.617, 9.248, -4.896], [3.079, 9.236, -3.81], [3.079, 0.0, -3.81], [3.079, 3.079, -3.81], [3.079, 6.157, -3.81], [6.157, 9.236, -3.81], [6.157, 0.0, -3.81], [6.157, 3.079, -3.81], [0.0, 6.157, -3.81], [3.079, 10.775, -2.721], [3.079, 1.539, -2.721], [3.079, 4.618, -2.721], [3.079, 7.696, -2.721], [6.157, 10.775, -2.721], [6.157, 1.539, -2.721], [6.157, 4.618, -2.721], [0.0, 7.696, -2.721], [4.618, 7.696, -1.633], [4.618, 10.775, -1.633], [4.618, 1.539, -1.633], [4.618, 4.618, -1.633], [1.539, 7.696, -1.633], [1.539, 10.775, -1.633], [1.539, 1.539, -1.633], [1.539, 4.618, -1.633], [4.618, 9.236, -0.544], [4.618, 0.0, -0.544], [4.618, 3.079, -0.544], [4.618, 6.157, -0.544], [1.539, 9.236, -0.544], [1.539, 0.0, -0.544], [1.539, 3.079, -0.544], [1.539, 6.157, -0.544], [0.0, 6.157, 0.544], [0.0, 9.236, 0.544], [0.0, 0.0, 0.544], [0.0, 3.079, 0.544], [3.079, 6.157, 0.544], [3.079, 9.236, 0.544], [3.079, 0.0, 0.544], [3.079, 3.079, 0.544], [0.0, 7.696, 1.633], [0.0, 10.775, 1.633], [0.0, 1.539, 1.633], [0.0, 4.618, 1.633], [3.079, 7.696, 1.633], [3.079, 10.775, 1.633], [3.079, 1.539, 1.633], [3.079, 4.618, 1.633], [1.539, 4.618, 2.721], [1.539, 7.696, 2.721], [1.539, 10.775, 2.721], [1.539, 1.539, 2.721], [4.618, 4.618, 2.721], [4.618, 7.696, 2.721], [4.618, 10.775, 2.721], [4.618, 1.539, 2.721], [1.539, 6.157, 3.81], [1.539, 9.236, 3.81], [1.539, 0.0, 3.81], [1.539, 3.079, 3.81], [4.618, 6.157, 3.81], [4.618, 9.236, 3.81], [4.618, 0.0, 3.81], [4.618, 3.079, 3.81], [3.079, 3.068, 4.9], [3.078, 6.159, 4.899], [3.079, 9.24, 4.897], [3.078, -0.004, 4.9], [6.158, 3.067, 4.898], [6.157, 6.16, 4.897], [6.157, 9.242, 4.896], [0.001, -0.004, 4.9], [0.001, 4.61, 5.976], [3.08, 4.61, 5.98], [6.154, 7.709, 5.984], [3.076, 7.706, 5.988], [3.079, 10.775, 5.996], [0.001, 10.778, 5.998], [0.002, 1.525, 6.0], [3.077, 1.526, 6.002], [1.538, 4.604, 7.059], [4.622, 4.608, 7.06], [1.533, 7.713, 7.071], [4.618, 7.712, 7.073], [4.62, 1.518, 7.09], [4.618, 10.773, 7.089], [1.542, 10.775, 7.09], [1.539, 1.522, 7.099], [1.53, 6.154, 8.118], [4.621, 6.158, 8.131], [4.626, 3.065, 8.157], [1.541, 3.071, 8.176], [1.534, 9.251, 8.189], [4.616, 9.248, 8.191], [4.62, 12.293, 8.209], [1.545, 12.293, 8.217], [3.065, 6.161, 9.182], [0.007, 6.152, 9.207], [3.098, 3.081, 9.243], [6.149, 3.072, 9.257], [3.074, 9.246, 9.28], [6.154, 9.244, 9.292], [6.157, 12.273, 9.309], [3.088, 12.294, 9.316], [3.077, 4.637, 10.261], [3.07, 7.678, 10.285], [0.025, 7.68, 10.306], [6.127, 4.623, 10.324], [0.029, 1.52, 10.344], [3.114, 1.558, 10.372], [3.058, 10.755, 10.454], [6.13, 10.747, 10.468], [1.544, 4.615, 11.326], [4.626, 7.456, 11.342], [4.573, 4.991, 11.376], [1.562, 7.641, 11.39], [1.564, 1.569, 11.452], [4.669, 1.515, 11.44], [1.528, 10.755, 11.595], [4.568, 10.697, 11.608], [1.642, 6.073, 13.101], [1.588, 3.168, 13.123], [1.548, 9.034, 13.271], [4.488, 8.786, 13.297], [1.485, 0.131, 13.309], [4.473, 0.132, 13.325], [5.457, 2.654, 13.402], [4.134, 4.576, 13.656], [5.578, 6.535, 13.685], [5.988, 10.647, 13.876], [4.223, 2.35, 15.417], [2.782, 0.38, 15.468], [2.46, 4.476, 15.452], [2.726, 8.649, 15.51], [4.264, 10.646, 15.517], [4.119, 6.65, 15.513], [1.264, 2.322, 15.615], [1.227, 6.643, 15.66], [1.374, 10.683, 15.63], [5.743, 2.403, 17.369], [5.714, 6.555, 17.384], [5.808, 10.687, 17.446], [4.181, 4.461, 17.294], [4.279, 8.629, 17.42], [4.266, 0.395, 17.413], [1.128, 0.373, 17.493], [1.021, 4.456, 17.428], [1.089, 8.652, 17.497], [2.688, 0.431, 19.345], [2.674, 4.459, 19.266], [2.692, 8.609, 19.278], [1.142, 2.436, 19.34], [1.169, 6.505, 19.272], [1.208, 10.695, 19.374], [4.193, 10.672, 19.277], [4.213, 2.451, 19.3], [4.157, 6.516, 19.229], [5.755, 10.661, 21.172], [5.771, 2.463, 21.284], [5.759, 6.519, 21.131], [4.276, 0.373, 21.179], [4.25, 4.52, 21.153], [4.284, 8.582, 21.086], [1.083, 8.572, 21.114], [1.126, 0.436, 21.286], [1.134, 4.467, 21.221]]}, "structure_relaxed_in_r2scan": {"lattice_angstrom": [[6.157, 0.0, 0.0], [0.0, 12.314, 0.0], [0.953, -5.523, 37.541]], "species": ["Pt", "Pt", "Pt", "Pt", "Pt", "Si", "Si", "Si", "Pt", "Si", "Si", "Pt", "Pt", "Pt", "Pt", "Pt", "Pt", "Si", "Pt", "Si", "Si", "Si", "Si", "Si", "Si", "Si", "Si", "C", "C", "C", "C", "C", "C", "C", "C", "Si", "Si", "Si", "Si", "Si", "Si", "Si", "Si", "C", "C", "C", "C", "C", "C", "C", "C", "Si", "Si", "Si", "Si", "Si", "Si", "Si", "Si", "C", "C", "C", "C", "C", "C", "C", "C", "Si", "Si", "Si", "Si", "Si", "Si", "Si", "Si", "C", "C", "C", "C", "C", "C", "C", "C", "Si", "Si", "Si", "Si", "Si", "Si", "Si", "Si", "C", "C", "C", "C", "C", "C", "C", "C", "Si", "Si", "Si", "Si", "Si", "Si", "Si", "Si", "C", "C", "C", "C", "C", "C", "C", "C", "Si", "Si", "Si", "Si", "Si", "Si", "Si", "Si", "C", "C", "C", "C", "C", "C", "C", "C", "Si", "Si", "Si", "Si", "Si", "Si", "Si", "Si", "C", "C", "C", "C", "C", "C", "C", "C", "Si", "Si", "Si", "Si", "Si", "Si", "Si", "Si", "C", "C", "C", "C", "C", "C", "C", "C", "Si", "Si", "Si", "Si", "Si", "Si", "Si", "Si", "C", "C", "C", "C", "C", "C", "C", "C", "Si", "Si", "Si", "Si", "Si", "Si", "Si", "Si", "Pt", "Pt", "Pt", "Pt", "Pt", "Pt", "Si", "Pt", "Si", "Si", "Pt", "Si", "Si", "Si", "Pt", "Pt", "Pt", "Pt", "Pt", "Si", "Si", "Si", "Pt", "Pt", "Pt", "Pt", "Pt", "Pt", "Si", "Si", "Si", "Pt", "Pt", "Pt", "Pt", "Pt", "Pt", "Si", "Si", "Si", "Pt", "Pt", "Pt", "Pt", "Pt", "Pt"], "cartesian_positions_angstrom": [[3.119, 7.994, -14.577], [3.142, 12.024, -14.556], [2.998, 3.816, -14.678], [0.279, 12.019, -14.553], [0.151, 3.736, -14.48], [1.695, 1.762, -14.381], [1.794, 5.982, -14.25], [1.724, 9.941, -14.36], [0.238, 7.979, -14.27], [4.876, 12.217, -12.837], [4.377, 3.174, -12.904], [0.116, 1.862, -12.313], [3.012, 1.23, -12.215], [0.037, 4.966, -12.087], [0.049, 10.317, -12.229], [3.04, 4.953, -12.123], [3.057, 10.536, -12.182], [6.096, 7.504, -11.974], [3.048, 7.72, -11.98], [4.647, 1.544, -10.445], [1.521, 1.555, -10.406], [4.603, 4.717, -10.349], [4.631, 10.657, -10.398], [1.549, 4.694, -10.329], [1.536, 10.694, -10.399], [1.556, 7.68, -10.275], [4.526, 7.68, -10.267], [4.615, 3.097, -9.332], [4.649, 12.279, -9.358], [1.545, 3.098, -9.308], [1.524, 12.287, -9.344], [4.606, 6.162, -9.177], [1.538, 6.159, -9.172], [4.619, 9.219, -9.208], [1.529, 9.234, -9.214], [3.084, 3.087, -8.205], [-0.004, 3.088, -8.212], [3.087, 12.3, -8.246], [0.001, 12.299, -8.215], [3.073, 6.157, -8.107], [6.151, 6.156, -8.12], [3.072, 9.236, -8.14], [6.155, 9.229, -8.136], [3.083, 1.528, -7.135], [0.001, 1.538, -7.126], [6.153, 4.597, -7.071], [3.079, 4.597, -7.065], [3.079, 10.793, -7.093], [6.157, 10.785, -7.083], [3.075, 7.704, -7.042], [6.156, 7.696, -7.045], [1.541, 1.533, -6.019], [4.619, 1.532, -6.016], [1.537, 4.602, -5.984], [4.617, 4.604, -5.981], [1.539, 10.787, -5.995], [4.618, 10.786, -5.995], [1.537, 7.699, -5.967], [4.617, 7.701, -5.968], [1.541, 0.005, -4.906], [1.54, 3.063, -4.906], [1.539, 6.149, -4.896], [1.54, 9.245, -4.896], [4.617, 0.004, -4.906], [4.618, 3.064, -4.905], [4.618, 6.151, -4.896], [4.617, 9.246, -4.896], [3.079, 9.236, -3.81], [3.079, 0.0, -3.81], [3.079, 3.079, -3.81], [3.079, 6.157, -3.81], [6.157, 9.236, -3.81], [6.157, 0.0, -3.81], [6.157, 3.079, -3.81], [0.0, 6.157, -3.81], [3.079, 10.775, -2.721], [3.079, 1.539, -2.721], [3.079, 4.618, -2.721], [3.079, 7.696, -2.721], [6.157, 10.775, -2.721], [6.157, 1.539, -2.721], [6.157, 4.618, -2.721], [0.0, 7.696, -2.721], [4.618, 7.696, -1.633], [4.618, 10.775, -1.633], [4.618, 1.539, -1.633], [4.618, 4.618, -1.633], [1.539, 7.696, -1.633], [1.539, 10.775, -1.633], [1.539, 1.539, -1.633], [1.539, 4.618, -1.633], [4.618, 9.236, -0.544], [4.618, 0.0, -0.544], [4.618, 3.079, -0.544], [4.618, 6.157, -0.544], [1.539, 9.236, -0.544], [1.539, 0.0, -0.544], [1.539, 3.079, -0.544], [1.539, 6.157, -0.544], [0.0, 6.157, 0.544], [0.0, 9.236, 0.544], [0.0, 0.0, 0.544], [0.0, 3.079, 0.544], [3.079, 6.157, 0.544], [3.079, 9.236, 0.544], [3.079, 0.0, 0.544], [3.079, 3.079, 0.544], [0.0, 7.696, 1.633], [0.0, 10.775, 1.633], [0.0, 1.539, 1.633], [0.0, 4.618, 1.633], [3.079, 7.696, 1.633], [3.079, 10.775, 1.633], [3.079, 1.539, 1.633], [3.079, 4.618, 1.633], [1.539, 4.618, 2.721], [1.539, 7.696, 2.721], [1.539, 10.775, 2.721], [1.539, 1.539, 2.721], [4.618, 4.618, 2.721], [4.618, 7.696, 2.721], [4.618, 10.775, 2.721], [4.618, 1.539, 2.721], [1.539, 6.157, 3.81], [1.539, 9.236, 3.81], [1.539, 0.0, 3.81], [1.539, 3.079, 3.81], [4.618, 6.157, 3.81], [4.618, 9.236, 3.81], [4.618, 0.0, 3.81], [4.618, 3.079, 3.81], [3.079, 3.072, 4.902], [3.078, 6.159, 4.902], [3.079, 9.239, 4.899], [3.079, 0.002, 4.903], [6.157, 3.071, 4.901], [6.156, 6.16, 4.9], [6.156, 9.241, 4.899], [0.001, 0.002, 4.903], [-0.0, 4.611, 5.98], [3.078, 4.611, 5.983], [6.153, 7.708, 5.986], [3.076, 7.706, 5.989], [3.081, 10.778, 5.989], [0.002, 10.78, 5.994], [0.004, 1.532, 6.003], [3.077, 1.533, 6.006], [1.537, 4.606, 7.068], [4.619, 4.61, 7.068], [1.533, 7.713, 7.074], [4.616, 7.71, 7.077], [4.621, 1.531, 7.097], [4.617, 10.781, 7.087], [1.545, 10.783, 7.084], [1.539, 1.531, 7.108], [1.527, 6.156, 8.122], [4.617, 6.159, 8.137], [4.622, 3.074, 8.171], [1.54, 3.08, 8.188], [1.536, 9.257, 8.176], [4.615, 9.252, 8.181], [4.62, 12.302, 8.202], [1.55, 12.297, 8.208], [3.061, 6.164, 9.191], [0.001, 6.159, 9.216], [3.096, 3.091, 9.266], [6.146, 3.079, 9.278], [3.072, 9.248, 9.271], [6.156, 9.253, 9.278], [6.162, 12.283, 9.3], [3.089, 12.308, 9.314], [3.073, 4.655, 10.287], [3.056, 7.684, 10.292], [0.021, 7.698, 10.293], [6.128, 4.638, 10.341], [0.028, 1.513, 10.343], [3.102, 1.563, 10.388], [3.065, 10.759, 10.43], [6.142, 10.754, 10.449], [1.541, 4.639, 11.369], [4.626, 7.503, 11.328], [4.57, 4.984, 11.4], [1.537, 7.646, 11.391], [1.545, 1.579, 11.463], [4.671, 1.515, 11.449], [1.542, 10.757, 11.569], [4.575, 10.715, 11.568], [1.585, 6.122, 13.143], [1.538, 3.164, 13.147], [1.553, 9.062, 13.263], [4.5, 8.845, 13.303], [1.486, 0.099, 13.317], [4.455, 0.066, 13.325], [5.39, 2.723, 13.327], [4.05, 4.597, 13.678], [5.487, 6.509, 13.571], [6.004, 10.662, 13.911], [4.23, 2.317, 15.404], [2.809, 0.362, 15.432], [2.423, 4.394, 15.432], [2.72, 8.599, 15.464], [4.262, 10.618, 15.541], [4.167, 6.676, 15.508], [1.269, 2.26, 15.608], [1.331, 6.562, 15.73], [1.389, 10.657, 15.657], [5.73, 2.36, 17.338], [5.723, 6.536, 17.348], [5.796, 10.656, 17.467], [4.17, 4.46, 17.276], [4.255, 8.625, 17.435], [4.242, 0.357, 17.427], [1.142, 0.33, 17.5], [1.022, 4.394, 17.438], [1.116, 8.63, 17.496], [2.699, 0.411, 19.362], [2.692, 4.422, 19.25], [2.693, 8.559, 19.299], [1.149, 2.378, 19.344], [1.149, 6.483, 19.261], [1.198, 10.652, 19.391], [4.201, 10.643, 19.327], [4.244, 2.449, 19.267], [4.176, 6.501, 19.215], [5.749, 10.624, 21.202], [5.817, 2.448, 21.298], [5.752, 6.503, 21.14], [4.312, 0.418, 21.161], [4.265, 4.498, 21.126], [4.242, 8.527, 21.133], [1.118, 8.532, 21.151], [1.177, 0.375, 21.322], [1.161, 4.432, 21.182]]}}], "notes_on_the_results": {"notes": ["the search could add or remove atoms at the chemical potentials given, as if from a reservoir, and the interface energy includes what that gained; had the two crystals been their only source, with pure elements left over, the same cells would give 1.49 J/m², or less if those elements reacted in turn", "the learned potential has this contact's own cell up to 4% from r²SCAN's, so its choice of cells, and the strain energy that the interface energy rests on, are less sure"]}, "run_times": ["structure search with the learned potential PET-MAD, 4 runs (195 to 233 atoms): 1,026 to 1,311 s each on 16 vCPUs (AMD EPYC).", "r²SCAN relaxation in our DFT code, 2 runs (218 to 233 atoms): 511 to 667 s each on 16 vCPUs (AMD EPYC, Intel Xeon).", "r²SCAN single point in our DFT code (218 atoms): 792 s on 16 vCPUs (AMD EPYC).", "r²SCAN single point in our DFT code (233 atoms): 318 s on 16 vCPUs (Intel Xeon)."]}